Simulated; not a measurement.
{"formula": "ZnIn2TeSe3", "space_group": "P1", "property": "point defect", "of": {"defect": "N on Te's site"}, "method": {"name": "r²SCAN+rVV10 supercell at one k-point, searched from several starting structures in PBEsol, corrected for its size, and set against HSE06's band edges", "program": "VASP 6.6.1, with our DFT code for the band edges and the permittivity, and pydefect 0.10.1 for the correction", "known_error": "Twenty-four acceptors' levels were 0.26 eV from measured ones on average, and mostly too deep, and localised holes were up to 0.8 eV too deep; formation energies were 0.5 eV off for Schottky and Frenkel pairs, nearly all in halides, and a like calculation of neutral oxygen vacancies was 0.8 eV off."}, "notes": ["Charges from +1 to −1 were calculated, in a supercell of 49 atoms whose images lie 11.0 Å apart. There, at one mean-value k-point, away from Γ, VASP relaxed nine defect structures with PBEsol, and then, with r²SCAN+rVV10, the best at each charge that the defect held. A relaxation stops, often at its first step in the second functional, once it is predicted to gain under 4 meV more in the first or 8 meV in the second, and that gain is counted. One that runs out of steps may have up to 50 meV left. The size correction (after Kumagai and Oba) uses a static permittivity of 10.3 to 11.1 by axis.", "N₂ is taken as no richer than at 1000 K and 1 bar, and all else is at 0 K.", "Only the nearest neighbours are listed, so longer bonds may be left out.", "The remaining notes are on the crystal's structure and ground state.", "The gap in r²SCAN+rVV10 is typically 20 to 30% too narrow, by our tests."], "caution": "Some of these results are doubtful; see the notes after them.", "structure": {"cell": {"a": 5.817, "b": 5.836, "c": 7.105, "alpha": 113.3, "beta": 113.18, "gamma": 90.82}, "sites": [["Zn", "1a", 0, 0, 0], ["In", "1a", 0.2588, 0.7745, 0.5139], ["In", "1a", 0.4881, 0.5154, 0.0026], ["Te", "1a", 0.8619, 0.3536, 0.2822], ["Se", "1a", 0.0892, 0.1414, 0.7466], ["Se", "1a", 0.385, 0.9214, 0.26], ["Se", "1a", 0.6464, 0.6243, 0.7455]], "relaxed_in": "r²SCAN+rVV10", "starting_structure": "a calculated one from the Open Quantum Materials Database"}, "values": {"host_band_gap_eV": 1.66, "stable_charges": [0, -1], "further_charges_may_be_stable": true, "transition_levels": [{"charges": "0/-1", "above_valence_band_eV": 0.54, "below_conduction_band_eV": 1.12, "kind": "hole localised at the defect"}], "formation_energy_with_fermi_level_at_valence_band_top_eV": {"0": 3.16, "-1": 3.7}, "formation_energy_with_fermi_level_in_mid_gap_eV": 2.87, "growth_for_these_energies": {"favours_the_defect": "most", "chemical_potentials_from_elements_at_0_K_eV": {"N": -1.03, "Te": -0.36}, "in_equilibrium_with": ["the phases into which the crystal would decompose, in its place", "N₂ gas at 1000 K and 1 bar", "solid ZnIn₂Se₄ from the Materials Project", "solid ZnIn₂Te₄ from the Materials Project", "solid InTe (structure by analogy)", "solid ZnSe from the Materials Project"]}, "unpaired_electrons": {"0": 1, "-1": 0}, "capture_of_a_carrier": {"charge_before": 0, "captures": "electron", "zero_phonon_line_eV": 1.12, "relaxation_energy_eV": 0.35, "mean_phonon_energy_meV": 23, "huang_rhys_factor": 15.4, "classical_barrier_to_nonradiative_capture_eV": 0.41, "emission_peak_if_radiative_eV": 0.77, "emission_width_at_300_K_eV": 0.33}}, "ground_state": {"method": "r²SCAN+rVV10", "program": "our DFT code", "energy_above_hull_meV_per_atom": 9, "magnetic_order": "none"}, "notes_on_the_results": {"notes": ["Aligned by the mean electrostatic potential, HSE06's valence-band top lies 0.23 eV below r²SCAN+rVV10's, and its conduction-band bottom 0.20 eV above r²SCAN+rVV10's, whose gap is 1.23 eV with the supercell's settings. These values leave out spin–orbit coupling, which narrows the ground state's gap by 0.10 eV. Unless it is said below, a deep level stays put while those edges move, so its depth changes by that edge's shift.", "At the level (0/−1) the hole is localised on a single N (one with 2 In and 1 Zn neighbours). Its energy is taken from the orbital that it empties, in the distorted cell with that orbital filled, since r²SCAN would spread it out, and moves with the valence-band top from r²SCAN to HSE06. It isn't known whether the defect can turn positive, since no starting structure put a second hole into the first one's distortion.", "At a charge of −1, it has 1 Zn at 1.92 Å and 2 In at 2.09 Å, where Te had 1 Zn at 2.64 Å and 2 In at 2.78 Å, and lies 0.6 Å off the site. At a charge of 0 the defect has the localised hole. 68% of its orbital is on one N, with 7% on one Se nearby. The N's bond to Zn, of 1.92 Å, lengthens by 0.05 Å, and its 2 bonds to In, of 2.09 Å, lengthen by 0.06 Å. The N moves 0.20 Å relative to those neighbours.", "These energies put the crystal 9 meV per atom above its competing phases of other formulas, which is within the functional's error, so it is taken as level with them, which narrows the chemical potentials' range or fixes them.", "At a charge of 0 the defect can capture an electron from the conduction-band bottom, which frees 1.12 eV. The atoms then move, by 2.8 amu^½ Å in mass-weighted distance, and give 0.35 eV to phonons, so the emission peaks at 0.77 eV. Of that relaxation, 0.08 eV is the correction for the cell's size, mostly for the ions' polarisation beyond it. The motion and its forces are only those within the cell. By the forces that set off that motion, the phonons' mean energy is 23 meV, and so the Huang–Rhys factor is 15. That makes the band 0.21 eV wide at half its height in the cold, and 0.33 eV at 300 K. The two states' parabolas cross 0.41 eV up, which is the classical barrier to capture without light. Any error in HSE06's gap passes into these energies. Stiff modes rule the phonons' mean energy, so the Huang–Rhys factor is a lower bound. In our tests in GaN, this method's emission peaks were 0.15 to 0.9 eV too low.", "With the Fermi level at the valence-band top, the formation energy is 4.27 eV at a charge of +1. By these runs that charge is never stable, and in a larger cell the defect may not keep it."]}, "run_times": {"this_property": ["Our DFT code, r²SCAN single point (7 atoms, 4×4×4 k-mesh): 17 s on 4 vCPUs (AMD EPYC).", "Our DFT code, r²SCAN single point (7 atoms, 240 k-points): 18 s on 16 vCPUs (AMD EPYC).", "Our DFT code, r²SCAN single point with band energies (7 atoms, 4×4×4 k-mesh, bands at 196 k-points): 18 s on 16 vCPUs (AMD EPYC).", "Our DFT code, r²SCAN single point with band energies (7 atoms, 4×4×4 k-mesh, bands at 7 k-points): 17 s on 4 vCPUs (AMD EPYC).", "Our DFT code, HSE06 single point with band energies (7 atoms, 100 k-points, bands at 2 k-points): 4.0 min on 16 vCPUs (AMD EPYC).", "Our DFT code, r²SCAN single point with band energies (7 atoms, 100 k-points, bands at 4 k-points): 18 s on 4 vCPUs (AMD EPYC).", "Our DFT code, r²SCAN DFPT Γ-point phonons, permittivity and Born charges with their ground state (7 atoms, 150 k-points, 648-point k-mesh for the density and further k-points of its own for the field's response): 4.7 min on 16 vCPUs (AMD EPYC).", "pydefect, finite-size charge corrections, 15 runs: 2 to 3 s each on 4 vCPUs, summing to 38 s.", "Its runs, timed or not, include those on the perfect crystal, and any on an element, but not those behind its hull of competing phases."]}}